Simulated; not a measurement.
{"formula": "Ba5Sb3F", "space_group": "I4/mcm", "property": "barrier to an ion's migration", "of": {"ion": "F", "charge": -1, "mechanism": "interstitial", "path": "the easiest that leads in all three directions"}, "method": {"name": "r²SCAN+rVV10 in a supercell, on paths from nudged elastic bands in the learned potential PET-MAD", "program": "The DFT code, with UPET 0.3.1 and ASE 3.30 for the paths", "known_error": "For insulators' own interstitials we have compared only four barriers with measurements, and plain r²SCAN was 0.2 to 0.4 eV too low for F in three fluorites, and 0.06 for Ag in AgBr; the highest of those barriers is about 1.0 eV."}, "notes": ["The barrier is the least energy, above the lowest form of one isolated interstitial, at which the hops that were found join into one network in three directions. The energy to make the interstitial, its binding to other defects, and zero-point motion are left out.", "The supercell has 72 atoms and repeats every 13.3 Å, with the crystal's lattice held. The interstitial is made by adding F⁻, against a uniform background charge, so no polaron goes with it.", "The potential's own figures and the hops' lengths come from structures that the learned potential PET-MAD relaxed and DFT didn't. The potential was trained on r²SCAN, and has no notion of charge.", "The search follows a limited number of forms and hops, and can miss a lower path.", "Fixed settings of the search for hops, unless a run says otherwise: BFGS relaxes the defect's forms to 0.015 eV/Å or for 150 steps, whichever comes first. Each hop is first relaxed halfway along, in up to 5 of the roomiest ways past the atoms in between. Only hops that may bear on a barrier, and a few more, get a band, by one of those ways. Another way gets one only if its middle lies below that band's top, so a lower way can be missed. A band starts with 5 to 9 images between its ends, and has springs of 1 eV/Å² and the improved tangent. FIRE moves it to 0.3 eV/Å or for 25 steps, and then, with its top image climbing and looser limits for the others, to 0.04 eV/Å or for 80 steps. A band that passes a resting place is split there. A top image that hasn't settled is then moved on its own, by BFGS. A hop is given up if its ends relax to other places, if over 0.12 eV/Å is left on its top image, or if an atom jumps over 2.2 Å between images. In a larger cell BFGS relaxes each form and saddle to 0.01 eV/Å or for 110 steps, with a saddle kept from moving along its unstable mode, or along its band if none is found. It counts as lost there if its fastest atom's distance to one of its 4 nearest neighbours changes by over 0.3 Å. Any band still running 120 minutes into the search is stopped, and so is any relaxation at 180 minutes.", "Fixed settings of the denser bands in PET-MAD: up to 12 hops that still have no saddle, and may decide the easiest path or the barrier that was asked for, get such bands from two starts, and keep the lower. Those have 7 to 35 images between their ends, whatever number the run has set, and springs of 5 eV/Å². FIRE moves them whole for up to 250 steps, and only then do their top images climb, by BFGS. They are given up 220 minutes into the search, and in this potential the search's other two limits on time are 180 minutes longer than usual.", "Fixed settings of DFT's correction of a hop: it takes up to 10 quasi-Newton steps, which start from the potential's force constants and move no atom over 0.2 Å. They end once the next is predicted to change the energy by under 0.02 eV, or 0.06 after the last that is allowed, and that change is added. A saddle whose first forces reach 0.15 eV/Å (rms) is also tested by a step off it, if any step is left.", "The values leave out spin–orbit coupling.", "The remaining notes are on the crystal's structure and ground state.", "Without spin–orbit coupling, a narrow gap in r²SCAN+rVV10 of a compound of Sb, Te, Hg or Tl can be too wide as well as too narrow.", "With spin–orbit coupling a gap in r²SCAN+rVV10 is usually too narrow, so it needn't be nearer the real one than the gap without."], "caution": "Some of these results are doubtful; see the notes after them.", "values": {"barrier_in_all_three_directions_eV": 1.72, "hops_calculated_in_DFT": [{"between": "form A and form B", "length_Å": 4.36, "saddle_above_the_lowest_form_eV": 1.72}, {"between": "form A and form B", "length_Å": 3.57, "saddle_above_the_lowest_form_eV": 1.72}], "neighbours_of_the_moving_ion": {"at_the_limiting_saddle": "2 Ba at 2.36 Å and 2 Sb at 3.00 to 3.25 Å", "nearest_other_atom_there": "Ba at 3.09 Å", "nearest_Ba_there_had_they_not_moved": "1.86 to 2.38 Å"}, "by_the_learned_potential_alone": {"barrier_in_all_three_directions_without_size_correction_eV": 1.17, "energies_along_the_limiting_hop_without_size_correction_eV": [0.0, 0.01, 0.04, 0.04, 0.02, 0.01, 0.03, 0.09, 0.24, 0.45, 0.71, 0.84, 0.89, 0.9, 0.9, 0.9, 0.91, 0.97, 1.03, 1.05, 0.95, 0.9, 0.88, 0.89, 1.02, 1.09, 1.05, 1.05, 1.11, 1.17, 1.12, 0.94, 0.69, 0.56, 0.52, 0.49, 0.48], "limiting_hop_bows_by_Å": 2.1}}, "structure": {"cell": {"a": 9.401, "c": 15.391}, "sites": [["Ba", "4c", 0, 0, 0], ["Ba", "16l", 0.1532, 0.6532, 0.1426], ["Sb", "4a", 0, 0, 0.25], ["Sb", "8h", 0.3488, 0.8488, 0], ["F", "4b", 0, 0.5, 0.25]], "relaxed_in": "r²SCAN+rVV10", "starting_structure": "a guess, made by putting other elements into another crystal's structure, and relaxing or resizing it with learned potentials"}, "ground_state": {"method": "r²SCAN+rVV10", "program": "dft", "energy_above_hull_meV_per_atom": 0, "magnetic_order": "none"}, "notes_on_the_results": {"notes": ["In PET-MAD the perfect supercell is slightly unstable: relaxed from small random shifts, its atoms end up to 0.17 Å from their sites, and its energy falls by 0.8 meV per atom, or 0.06 eV in all. The hops are those of the distorted supercell, with one of each kind standing for the rest.", "As the potential relaxes it in this supercell, without DFT, the interstitial can rest in several forms. Form A is at (0.16, 0.34, 0.20), with 4 Ba at 2.52 to 2.76 Å, 3 Sb at 3.38 to 3.81 Å and 1 F at 2.55 Å. Form B, which is 0.47 eV higher, is at (0.23, 0.16, 0.00), with 3 Ba at 2.46 to 2.55 Å and 1 Sb at 2.70 Å.", "The path passes a resting place that DFT didn't calculate, and that the potential, on a structure that it alone relaxed, puts within 0.16 eV of the lowest form. If DFT had it lower than that form, the barrier would be higher by the difference. The path also needs 2 other kinds of hop, with lower saddles, which this calculation left to the potential. As the potential relaxes it, the path of the 1.72 eV hop bows 2.1 Å, so there may be other ways between its ends, which weren't followed.", "The barrier isn't corrected for the strain between the defect and its periodic copies, which is often worth 0.1 eV. The potential's correction, from a cell of 288 atoms (24.3 Å), wasn't applied, since the potential misses r²SCAN+rVV10's energy for a form or saddle here by over 0.2 eV. The potential's own barrier is about the same in both cells, at 1.17 and 1.15 eV.", "In the potential, and before any correction for the cell's size, the limiting hop has a resting place on the way, 0.29 eV below the saddle.", "On the potential's interstitial and saddle, r²SCAN+rVV10 found forces of 0.12 eV/Å (rms). Relaxing them in r²SCAN+rVV10 moved atoms by up to 0.64 Å. That took 1 step for the interstitial and 5 steps for the saddle.", "Of 14 candidate hops, the potential has a finished band for 11. The search dropped 2 of the 14 beforehand, for lying over about 5 eV halfway or for sliding to another resting place. With no correction for the cell's size, it has the limiting hop's top at 1.17 eV. The lowest hops that this calculation left to the potential are one from form A to form A, in which 2 atoms move, but not in step, by 2.29 and 2.29 Å, with its top at 0.22 eV; one from form A to form A, in which 2 atoms move together, by 2.29 and 2.29 Å, at 0.30 eV; one from form A to form A, of 2.91 Å, at 0.53 eV. Those with no finished band include one from form A to form B, of 5.04 Å in the ac plane, whose roughly relaxed middle lies at 1.58 eV.", "The easiest path, which crosses the crystal in the ab plane, takes 0.72 eV with a size correction, by a calculation that rests partly on structures which only the potential relaxed.", "In the supercell the potential has 0.53 eV for the saddle that limits its own easiest path, and on the same structures, with no atom moved, a second potential, PET-OMat, has 0.51 eV."]}, "run_times": {"this_property": ["The learned potential PET-MAD, relaxations and nudged elastic bands for an interstitial's hops, then single points of the smaller cell in PET-OMat (73 atoms, at least 11 paths, minima and saddles relaxed again with 289 atoms): 2.5 h on 16 vCPUs (AMD EPYC).", "The learned potential PET-MAD, finite-difference Hessian to precondition DFT's steps, 3 runs (73 atoms): 52 to 54 s each on 4 vCPUs (AMD EPYC), summing to 2.7 min.", "r²SCAN+rVV10 single point, 16 runs (73 atoms, 2 k-points, charged cell): 12 to 24 s each on 16 vCPUs, summing to 5.0 min.", "Together these used 41 vCPU-hours."]}}